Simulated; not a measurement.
{"formula": "EuThSi2O7", "space_group": "C2", "property": "magnetic ordering temperature, exchange couplings and magnons", "method": {"name": "r²SCAN+U (U = 5.4 eV on Eu) linear response, with a classical Monte Carlo", "program": "The DFT code and UppASD 6.0.2", "known_error": "It gave 0.5 to 2.9 times the measured one, and came within a quarter for none."}, "notes": ["These values belong to the calculated collinear order, which may well not be the real one, and another order would have others.", "The spins are turned slightly, with all the electrons free to relax, and the energy is mapped on E = −Σ J e·e over pairs of unit vectors, so a positive J favours parallel spins.", "The Curie–Weiss temperature is much rougher than an ordering temperature, and can have the wrong sign where couplings compete.", "A coupling's neighbours are the number of such pairs that an atom of its first site has, on average.", "With the same couplings, quantum spins S would have mean-field and Curie–Weiss temperatures (S + 1)/S times as large as these classical ones.", "The model leaves out the spins' dipolar energy, which matters where they order at a few kelvin.", "With a U the couplings and magnons may still be too strong. Classical spins order too low, which can hide that in the temperature.", "The values leave out spin–orbit coupling.", "The remaining notes are on the crystal's structure and ground state.", "r²SCAN can make the volume of a compound of divalent Eu 5% too small.", "r²SCAN puts europium's filled 4f states too high, so the real gap may be much wider than r²SCAN's.", "With spin–orbit coupling a gap in r²SCAN is usually too narrow, so it needn't be nearer the real one than the gap without.", "r²SCAN can choose the wrong magnetic order, or give one to a crystal that really has none."], "caution": "The crystal's structure or ground state is in some doubt; see the notes after the results.", "structure": {"cell": {"a": 7.221, "b": 9.359, "c": 4.803, "beta": 100.77}, "sites": [["Eu", "2a", 0, 0, 0], ["Th", "2a", 0, 0.6056, 0], ["Si", "4c", 0.2097, 0.2906, 0.4221], ["O", "2b", 0, 0.2607, 0.5], ["O", "4c", 0.1371, 0.7935, 0.2843], ["O", "4c", 0.2085, 0.4384, 0.2425], ["O", "4c", 0.2452, 0.6544, 0.7669]], "relaxed_in": "r²SCAN", "starting_structure": "a calculated one from the Alexandria database"}, "values": {"curie_temperature_K": 0.37, "mean_field_temperature_K": 0.49, "curie_weiss_temperature_K": 0.49, "model_keeps_the_order": true, "magnon_bandwidth_meV": 0.054, "spin_wave_stiffness_meV_Å2": 0.21, "exchange_stiffness_pJ_per_m": 0.0, "mean_spins_with_what_they_induce_μB": {"Eu": 7.0}, "chief_couplings": [{"pair": "Eu–Eu", "distance_Å": 4.8, "neighbours": 2, "J_meV": 0.03}]}, "ground_state": {"method": "r²SCAN", "program": "dft", "energy_above_hull_meV_per_atom": 52, "magnetic_order": "ferromagnetic", "kind_of_order_is_decided_in_this_method": false}, "notes_on_the_results": {"notes": ["Europium's couplings are weak, so they can be sensitive to the PAW data, to the U, and to the orbitals on which that acts, which here are orthogonalised pseudo-atomic ones.", "In this calculation it is an insulator.", "All of one atom's couplings add up to: Eu +0.13 meV. The model fades them out between 7 and 14 Å, and each sum is of the faded ones, though the chief couplings are given whole. Couplings that aren't listed change these sums markedly.", "In the model this order is stable against every small turn, so no spiral, canting or other order lies lower.", "The magnons are from linear spin-wave theory without anisotropy. Their stiffness is the geometric mean of three principal values that run from 0.15 to 0.28 meV Å².", "The response is on a k-mesh of 135 points, with a smearing of 0.05 eV.", "The remaining notes are on the crystal's structure and ground state.", "The magnetic order is undecided, since the lowest states are too close to rank with confidence."]}, "run_times": {"this_property": ["r²SCAN+U single point (11 atoms, 96 k-points, spin-polarised, light settings): 8 s on 4 vCPUs (AMD EPYC).", "r²SCAN+U single point with exchange couplings (11 atoms, 135 k-points, spin-polarised): 5.1 min on 4 vCPUs (Intel Xeon).", "UppASD, classical Heisenberg Monte Carlo temperature scan with the model's ground state and spin waves (1 spin and 36 couplings per cell, supercells of some thousands of spins): 62 s on 2 vCPUs (Intel Xeon).", "Together these used 23 vCPU-minutes."]}}